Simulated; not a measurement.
{"formula": "Hf2ON2", "space_group": "P1", "property": "point defect", "of": {"defect": "Nb on Hf's site", "site": ["Hf", "1a", 0.5101, 0.001, 0.4894]}, "method": {"name": "r²SCAN supercell at one k-point, searched from several starting structures in PBEsol, relaxed in VASP, given its energies by single points in our DFT code, corrected for its size, and set against HSE06's band edges", "program": "VASP 6.6.1 for the supercells' structures, with our DFT code for their energies, our DFT code for the band edges and the permittivity, and pydefect 0.10.1 for the correction", "known_error": "Twenty donors' levels were 0.15 eV from measured ones on average, but the seven deeper than 0.1 eV were 0.4 off and the worst 1.4; formation energies were 0.5 eV off for Schottky and Frenkel pairs, nearly all in halides, and a like calculation of neutral oxygen vacancies was 0.8 eV off. All those tests but the oxygen vacancies' had VASP's energies for the supercells, and not our DFT code's. The cells weren't relaxed again in our DFT code, which would usually change the energies only slightly. A capture's relaxation and emission peak are more sensitive to that."}, "notes": ["Charges from +1 to −1 were calculated, in a supercell of 80 atoms whose images lie 10.0 Å apart. There, at one mean-value k-point, away from Γ, VASP relaxed 14 defect structures with PBEsol, and then, with r²SCAN, the best at each charge that the defect held. A relaxation stops, often at its first step in the second functional, once it is predicted to gain under 4 meV more in the first or 8 meV in the second, and that gain is counted. One that runs out of steps may have up to 50 meV left. The size correction (after Kumagai and Oba) uses a static permittivity of 24 to 26 by axis. Of three sites it is on the one that is lowest at a charge of +1, by 0.21 and 0.66 eV in PBEsol. Its other charges were started only there, and on another site its levels may differ. Of the 16 sites that Hf has, only three were calculated.", "Where Nb has a partly filled d or f shell, its levels are less sure, since r²SCAN misplaces such a shell.", "The remaining notes are on the crystal's structure and ground state.", "The gap in r²SCAN is typically 20 to 30% too narrow, by our tests."], "caution": "Some of these results are doubtful; see the notes after them.", "structure": {"cell": {"a": 8.684, "b": 8.703, "c": 8.708, "alpha": 109.33, "beta": 109.51, "gamma": 109.39}, "sites": [["Hf", "1a", 0, 0, 0], ["Hf", "1a", 0.0101, 0.5, 0.5016], ["Hf", "1a", 0.036, 0.2511, 0.7815], ["Hf", "1a", 0.2265, 0.4716, 0.2614], ["Hf", "1a", 0.2621, 0.2144, 0.4668], ["Hf", "1a", 0.2725, 0.7152, 0.9689], ["Hf", "1a", 0.3003, 0.0375, 0.7523], ["Hf", "1a", 0.4831, 0.7432, 0.7117], ["Hf", "1a", 0.5101, 0.001, 0.4894], ["Hf", "1a", 0.5303, 0.5073, 0.0077], ["Hf", "1a", 0.5488, 0.2533, 0.2856], ["Hf", "1a", 0.7275, 0.9585, 0.2493], ["Hf", "1a", 0.7551, 0.7825, 0.5299], ["Hf", "1a", 0.7696, 0.2968, 0.0369], ["Hf", "1a", 0.7929, 0.5306, 0.7409], ["Hf", "1a", 0.9803, 0.7546, 0.2206], ["O", "1a", 0.0552, 0.9895, 0.766], ["O", "1a", 0.0639, 0.7807, 0.0134], ["O", "1a", 0.2375, 0.7772, 0.7392], ["O", "1a", 0.2675, 0.2704, 0.7287], ["O", "1a", 0.2849, 0.238, 0.2262], ["O", "1a", 0.2885, 0.5127, 0.0482], ["O", "1a", 0.5558, 0.0291, 0.7769], ["O", "1a", 0.7884, 0.2304, 0.2672], ["N", "1a", 0.0089, 0.4627, 0.7349], ["N", "1a", 0.024, 0.5448, 0.2754], ["N", "1a", 0.2409, 0.9575, 0.475], ["N", "1a", 0.2532, 0.4657, 0.5156], ["N", "1a", 0.4645, 0.9669, 0.2257], ["N", "1a", 0.4765, 0.727, 0.45], ["N", "1a", 0.5003, 0.2602, 0.0321], ["N", "1a", 0.5177, 0.7343, 0.9622], ["N", "1a", 0.5436, 0.2743, 0.5446], ["N", "1a", 0.7433, 0.4907, 0.9544], ["N", "1a", 0.7447, 0.7663, 0.7746], ["N", "1a", 0.7518, 0.7271, 0.2706], ["N", "1a", 0.7752, 0.5336, 0.4843], ["N", "1a", 0.7886, 0.047, 0.5361], ["N", "1a", 0.9653, 0.2254, 0.984], ["N", "1a", 0.9786, 0.0157, 0.2351]], "relaxed_in": "r²SCAN", "starting_structure": "a calculated one from the Materials Project"}, "values": {"host_band_gap_eV": 3.16, "stable_charges": [1, 0, -1], "transition_levels": [{"charges": "+1/0", "above_valence_band_eV": 2.63, "below_conduction_band_eV": 0.52, "kind": "electron localised at the defect"}, {"charges": "0/-1", "above_valence_band_eV": 2.77, "below_conduction_band_eV": 0.38}], "formation_energy_with_fermi_level_at_valence_band_top_eV": {"+1": -1.45, "0": 1.19, "-1": 3.96}, "formation_energy_with_fermi_level_in_mid_gap_eV": 0.13, "growth_for_these_energies": {"favours_the_defect": "most", "chemical_potentials_from_elements_at_0_K_eV": {"Nb": -1.63, "Hf": -3.0}, "in_equilibrium_with": ["N₂ gas at 1000 K and 1 bar", "solid Hf₃N₄ from the Materials Project", "solid NbN from the Materials Project"]}, "unpaired_electrons": {"+1": 0, "0": 1, "-1": 0}, "capture_of_a_carrier": {"charge_before": 0, "captures": "hole", "zero_phonon_line_eV": 2.63, "relaxation_energy_eV": 0.59, "mean_phonon_energy_meV": 70, "huang_rhys_factor": 8.4, "classical_barrier_to_nonradiative_capture_eV": 1.77, "emission_peak_if_radiative_eV": 2.04, "emission_width_at_300_K_eV": 0.51}}, "ground_state": {"method": "r²SCAN", "program": "our DFT code", "energy_above_hull_meV_per_atom": 6, "magnetic_order": "none"}, "notes_on_the_results": {"notes": ["Aligned by the mean electrostatic potential, HSE06's valence-band top lies 0.46 eV below r²SCAN's, and its conduction-band bottom 0.25 eV above r²SCAN's, whose gap is 2.45 eV with the supercell's settings. These values leave out spin–orbit coupling, which hardly changes the ground state's gap. Unless it is said below, a deep level stays put while those edges move, so its depth changes by that edge's shift.", "The formation energies and levels are from single points in our DFT code with r²SCAN, at the same k-point, on the structures that VASP relaxed: the perfect cell's and the defect's at charges of +1, 0 and −1, and also as the trapped electron distorts it. The elements' energies are our DFT code's too, as the chemical potentials are. The structures, the spins, the orbitals that decide which states count and the relaxation that follows a capture are VASP's. So are r²SCAN's own gap and band edges above, and the energy by which the perfect crystal traps a carrier, which therefore compares only roughly with the energies here.", "At the level (+1/0) the electron is localised on a single Nb (one with 5 N and 1 O neighbours). Its energy is taken from the orbital that it fills, in the distorted cell with that orbital empty, since r²SCAN would spread it out, and moves with the conduction-band bottom from r²SCAN to HSE06.", "At a charge of +1, it has 5 N at 1.94 to 2.18 Å and 1 O at 2.49 Å, where Hf had 5 N at 2.09 to 2.20 Å and 1 O at 2.31 Å. At a charge of −1, it has 5 N at 1.99 to 2.33 Å, where Hf had 5 N at 2.09 to 2.20 Å and 1 O at 2.31 Å (of which 1 O is now 2.60 Å away), and lies 0.4 Å off the site. At a charge of 0 the defect has the localised electron. 64% of its orbital is on one Nb. The Nb's 5 bonds to N, of 1.94 to 2.18 Å, lengthen by between 0.00 and 0.11 Å, and its bond to O, of 2.49 Å, hardly changes.", "These energies put the crystal 3 meV per atom above its competing phases of other formulas, which is within the functional's error, so it is taken as level with them, which narrows the chemical potentials' range or fixes them.", "At a charge of 0 the defect can capture a hole from the valence-band top, which frees 2.63 eV. The atoms then move, by 1.6 amu^½ Å in mass-weighted distance, and give 0.59 eV to phonons, so the emission peaks at 2.04 eV. Of that relaxation, 0.21 eV is the correction for the cell's size, mostly for the ions' polarisation beyond it. The motion and its forces are only those within the cell. By the forces that set off that motion, the phonons' mean energy is 70 meV, and so the Huang–Rhys factor is 8.4. That makes the band 0.48 eV wide at half its height in the cold, and 0.51 eV at 300 K. The two states' parabolas cross 1.8 eV up, which is the classical barrier to capture without light. Any error in HSE06's gap passes into these energies. Stiff modes rule the phonons' mean energy, so the Huang–Rhys factor is a lower bound. This isn't the light of a transition within Nb's own d or f shells, which wasn't calculated. The hole is taken from its band's edge, though by this method it first traps itself in this crystal, by perhaps 0.25 eV, which would lower the zero-phonon line by as much. In our tests in GaN, this method's emission peaks were 0.15 to 0.9 eV too low.", "N₂ and O₂ are taken as no richer than at 1000 K and 1 bar, and all else is at 0 K. With the Fermi level less than 1.45 eV above the valence-band top its energy is below zero, so it would form until it had pushed the Fermi level back.", "The charge 0 is stable by only 0.07 eV, which is within this method's error, so it may not be stable at all. Each charge's spin was chosen at a k-point that splits degenerate levels, and in PBEsol unless another came close there, so a higher one may be the true one. Only the nearest neighbours are listed, so longer bonds may be left out. HSE06 often makes so wide a gap too narrow, by a few tenths of an eV or, in the widest, by over 2 eV, so levels may lie further from one edge or both than is given, and one just inside the true gap may be missed. The edges' error also passes into the formation energies of charged states, and of those with a shallow or localised carrier.", "The remaining notes are on the crystal's structure and ground state.", "The crystal lies 6 meV per atom above another structure of this formula, one from the Materials Project in space group P1 too but with its atoms arranged differently."]}, "run_times": {"this_property": ["Our DFT code, r²SCAN single point (40 atoms, 3×3×3 k-mesh): 17 s on 16 vCPUs (AMD EPYC).", "Our DFT code, HSE06 single point with band energies (40 atoms, 3×3×3 k-mesh, bands at 3 k-points): 11 min on 32 vCPUs (Intel Xeon).", "Our DFT code, r²SCAN single point with band energies (40 atoms, 48 k-points, bands at 4 k-points): 1.7 min on 16 vCPUs (Intel Xeon).", "Our DFT code, r²SCAN DFPT Γ-point phonons, permittivity and Born charges with their ground state (40 atoms, 3×3×3 k-mesh, further k-points of its own for the field's response): 9.5 min on 16 vCPUs (AMD EPYC).", "pydefect, finite-size charge corrections, 20 runs: 1 to 5 s each on 4 vCPUs, summing to 49 s.", "Our DFT code, r²SCAN single point, 5 runs (80 atoms, 1 k-point): from 55 s (charged cell) to 1.8 min (spin-polarised) on 4 vCPUs (Intel Xeon), summing to 7.8 min.", "Our DFT code, r²SCAN single point with band energies (40 atoms, 48 k-points, bands at 12 k-points): 3.6 min on 4 vCPUs (Intel Xeon).", "Its runs, timed or not, include those on the perfect crystal, and any on an element, but not those behind its hull of competing phases."]}}